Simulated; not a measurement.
{"series": "Core levels after adsorption of the chlorosilanes on bare NiSi(010), in the setting Pnma, whose b is the shortest axis", "what_changes": "the number of Cl", "about": "These values are gathered from the members' own records, and the series may have further members that aren't given here. A pair of members is compared in the methods that have both. The methods disagree on it if two put it in opposite orders, each by more than any stated margin, and it's otherwise too close to tell if one is within that margin. Signs are counted likewise. A percentage is null where the mean size is within the margin. Agreement between methods doesn't show that they're right.", "quantities": [{"quantity": "Si 2p3/2 binding energy from the Fermi level, in eV", "methods_and_checks": ["Plane-wave PAW DFT in VASP 6.6.1, as the difference of total energies with and without a core hole, corrected on a surface for the hole's periodic images. Each functional takes the same structure, which r²SCAN+rVV10 in our DFT code relaxed, mostly from a learned potential's proposal. Each element's binding energies are tied to one measured line, so the functionals' agreement on their size shows little, and it's their changes between members that test them. The runs have a frozen core, and on our test molecules r²SCAN's 2p shifts of Al, Si, P and S were on average 6 to 7% larger than all-electron PySCF's, by up to 0.6 eV, and some metals' were off by as large a share or more. A small shift whose initial- and final-state parts nearly cancel can be off by a larger one. A member with unlike atoms of an element gives the sort that its note names. Unless the quantity names an element, that atom can be of another element from one member to the next, as the one that binds comes first. Outside metals each face has its own zero, its vacuum level, so a change of binding energy between faces includes that of their potentials, and spectra wouldn't show it as it stands. Members can differ in their site and coverage, and their own records have the known errors."], "members": [{"member": "SiH4", "note": "2p3/2 of Si in SiH4, bonded to 4 H, and to 2 Ni of the surface; its sort is unchecked against measurements", "r²SCAN": 100.16, "RPBE": 100.19, "PBEsol": 100.19}, {"member": "SiH3Cl", "note": "2p3/2 of Si in SiH3Cl, bonded to 3 H and Cl, and to Si of the surface; its own record has a doubt; its sort is unchecked against measurements", "r²SCAN": 100.16, "RPBE": 100.16, "PBEsol": 100.18}, {"member": "SiH2Cl2", "note": "2p3/2 of Si in SiH2Cl2, bonded to 2 H and 2 Cl, and to Si of the surface; its sort is unchecked against measurements", "r²SCAN": 100.61, "RPBE": 100.59, "PBEsol": 100.6}, {"member": "SiHCl3", "note": "2p3/2 of Si in SiHCl3, bonded to H and 3 Cl, and to Si of the surface; its sort is unchecked against measurements", "r²SCAN": 101.29, "RPBE": 101.21, "PBEsol": 101.24}, {"member": "SiCl4", "note": "2p3/2 of Si in SiCl4, bonded to 4 Cl, and to Si of the surface; its sort is unchecked against measurements", "r²SCAN": 101.96, "RPBE": 101.83, "PBEsol": 101.85}], "agreement": {"margin": 0.1, "all methods": {"on_each_member's_sign": {"agree": 5, "disagree": 0}, "on_each_pair's_order": {"agree": 9, "disagree": 0, "too_close_to_tell": 1}}, "RPBE against r²SCAN": {"on_each_member's_sign": {"agree": 5, "disagree": 0}, "on_each_pair's_order": {"agree": 9, "disagree": 0, "too_close_to_tell": 1}, "mean_difference": -0.04, "mean_absolute_difference_as_percent_of_the_mean_size": 0.1, "mean_absolute_difference_in_changes_between_members_as_percent_of_their_mean_size": 8.5}, "PBEsol against r²SCAN": {"on_each_member's_sign": {"agree": 5, "disagree": 0}, "on_each_pair's_order": {"agree": 9, "disagree": 0, "too_close_to_tell": 1}, "mean_difference": -0.024, "mean_absolute_difference_as_percent_of_the_mean_size": 0.0, "mean_absolute_difference_in_changes_between_members_as_percent_of_their_mean_size": 7.4}}}, {"quantity": "shift of the named atom's line from the free molecule's, in eV", "methods_and_checks": ["Plane-wave PAW DFT in VASP 6.6.1, as the difference of total energies with and without a core hole, corrected on a surface for the hole's periodic images. Each functional takes the same structure, which r²SCAN+rVV10 in our DFT code relaxed, mostly from a learned potential's proposal. Each element's binding energies are tied to one measured line, so the functionals' agreement on their size shows little, and it's their changes between members that test them. The runs have a frozen core, and on our test molecules r²SCAN's 2p shifts of Al, Si, P and S were on average 6 to 7% larger than all-electron PySCF's, by up to 0.6 eV, and some metals' were off by as large a share or more. A small shift whose initial- and final-state parts nearly cancel can be off by a larger one. A member with unlike atoms of an element gives the sort that its note names. Unless the quantity names an element, that atom can be of another element from one member to the next, as the one that binds comes first. Outside metals each face has its own zero, its vacuum level, so a change of binding energy between faces includes that of their potentials, and spectra wouldn't show it as it stands. Members can differ in their site and coverage, and their own records have the known errors."], "members": [{"member": "SiH4", "note": "2p3/2 of Si in SiH4, bonded to 4 H, and to 2 Ni of the surface; counted from free SiH4's Si bonded to 4 H; its sort is unchecked against measurements", "r²SCAN": -2.22, "RPBE": -2.37, "PBEsol": -2.18}, {"member": "SiH3Cl", "note": "2p3/2 of Si in SiH3Cl, bonded to 3 H and Cl, and to Si of the surface; counted from free SiH3Cl's Si bonded to 3 H and Cl; its own record has a doubt; its sort is unchecked against measurements", "r²SCAN": -3.17, "RPBE": -3.27, "PBEsol": -3.09}, {"member": "SiH2Cl2", "note": "2p3/2 of Si in SiH2Cl2, bonded to 2 H and 2 Cl, and to Si of the surface; counted from free SiH2Cl2's Si bonded to 2 H and 2 Cl; its sort is unchecked against measurements", "r²SCAN": -3.52, "RPBE": -3.56, "PBEsol": -3.4}, {"member": "SiHCl3", "note": "2p3/2 of Si in SiHCl3, bonded to H and 3 Cl, and to Si of the surface; counted from free SiHCl3's Si bonded to H and 3 Cl; its sort is unchecked against measurements", "r²SCAN": -3.54, "RPBE": -3.57, "PBEsol": -3.41}, {"member": "SiCl4", "note": "2p3/2 of Si in SiCl4, bonded to 4 Cl, and to Si of the surface; counted from free SiCl4's Si bonded to 4 Cl; its sort is unchecked against measurements", "r²SCAN": -3.52, "RPBE": -3.54, "PBEsol": -3.4}], "agreement": {"margin": 0.1, "all methods": {"on_each_member's_sign": {"agree": 5, "disagree": 0}, "on_each_pair's_order": {"agree": 7, "disagree": 0, "too_close_to_tell": 3}}, "RPBE against r²SCAN": {"on_each_member's_sign": {"agree": 5, "disagree": 0}, "on_each_pair's_order": {"agree": 7, "disagree": 0, "too_close_to_tell": 3}, "mean_difference": -0.068, "mean_absolute_difference_as_percent_of_the_mean_size": 2.1, "mean_absolute_difference_in_changes_between_members_as_percent_of_their_mean_size": 11.0}, "PBEsol against r²SCAN": {"on_each_member's_sign": {"agree": 5, "disagree": 0}, "on_each_pair's_order": {"agree": 7, "disagree": 0, "too_close_to_tell": 3}, "mean_difference": 0.098, "mean_absolute_difference_as_percent_of_the_mean_size": 3.1, "mean_absolute_difference_in_changes_between_members_as_percent_of_their_mean_size": 7.4}}}, {"quantity": "shift from the substrate's own line, of a surface atom that the species has changed, in eV", "methods_and_checks": ["Plane-wave PAW DFT in VASP 6.6.1, as the difference of total energies with and without a core hole, corrected on a surface for the hole's periodic images. Each functional takes the same structure, which r²SCAN+rVV10 in our DFT code relaxed, mostly from a learned potential's proposal. Each element's binding energies are tied to one measured line, so the functionals' agreement on their size shows little, and it's their changes between members that test them. The runs have a frozen core, and on our test molecules r²SCAN's 2p shifts of Al, Si, P and S were on average 6 to 7% larger than all-electron PySCF's, by up to 0.6 eV, and some metals' were off by as large a share or more. A small shift whose initial- and final-state parts nearly cancel can be off by a larger one. A member with unlike atoms of an element gives the sort that its note names. Unless the quantity names an element, that atom can be of another element from one member to the next, as the one that binds comes first. Outside metals each face has its own zero, its vacuum level, so a change of binding energy between faces includes that of their potentials, and spectra wouldn't show it as it stands. Members can differ in their site and coverage, and their own records have the known errors."], "members": [{"member": "SiH4", "note": "2p3/2 of surface Ni bonded to H and 5 Si, and to Si of the species; its sort is unchecked against measurements", "r²SCAN": -0.51, "RPBE": -0.48, "PBEsol": -0.46}, {"member": "SiH3Cl", "note": "2p3/2 of surface Ni bonded to 4 Si, and to Cl of the species; its own record has a doubt; its sort is unchecked against measurements", "r²SCAN": -0.82, "RPBE": -0.8, "PBEsol": -0.79}, {"member": "SiH2Cl2", "note": "2p3/2 of surface Ni bonded to 4 Si, and to Cl of the species; its sort is unchecked against measurements", "r²SCAN": -0.87, "RPBE": -0.85, "PBEsol": -0.83}, {"member": "SiHCl3", "note": "2p3/2 of surface Ni bonded to 4 Si, and to Cl of the species; its sort is unchecked against measurements", "r²SCAN": -0.86, "RPBE": -0.84, "PBEsol": -0.82}, {"member": "SiCl4", "note": "2p3/2 of surface Ni bonded to 4 Si, and to Cl of the species; its sort is unchecked against measurements", "r²SCAN": -0.88, "RPBE": -0.85, "PBEsol": -0.83}], "agreement": {"margin": 0.1, "all methods": {"on_each_member's_sign": {"agree": 5, "disagree": 0}, "on_each_pair's_order": {"agree": 4, "disagree": 0, "too_close_to_tell": 6}}, "RPBE against r²SCAN": {"on_each_member's_sign": {"agree": 5, "disagree": 0}, "on_each_pair's_order": {"agree": 4, "disagree": 0, "too_close_to_tell": 6}, "mean_difference": 0.024, "mean_absolute_difference_as_percent_of_the_mean_size": 3.0, "mean_absolute_difference_in_changes_between_members_as_percent_of_their_mean_size": 3.8}, "PBEsol against r²SCAN": {"on_each_member's_sign": {"agree": 5, "disagree": 0}, "on_each_pair's_order": {"agree": 4, "disagree": 0, "too_close_to_tell": 6}, "mean_difference": 0.042, "mean_absolute_difference_as_percent_of_the_mean_size": 5.3, "mean_absolute_difference_in_changes_between_members_as_percent_of_their_mean_size": 6.3}}}, {"quantity": "Cl 2p3/2 binding energy from the Fermi level, in eV", "methods_and_checks": ["Plane-wave PAW DFT in VASP 6.6.1, as the difference of total energies with and without a core hole, corrected on a surface for the hole's periodic images. Each functional takes the same structure, which r²SCAN+rVV10 in our DFT code relaxed, mostly from a learned potential's proposal. Each element's binding energies are tied to one measured line, so the functionals' agreement on their size shows little, and it's their changes between members that test them. The runs have a frozen core, and on our test molecules r²SCAN's 2p shifts of Al, Si, P and S were on average 6 to 7% larger than all-electron PySCF's, by up to 0.6 eV, and some metals' were off by as large a share or more. A small shift whose initial- and final-state parts nearly cancel can be off by a larger one. A member with unlike atoms of an element gives the sort that its note names. Unless the quantity names an element, that atom can be of another element from one member to the next, as the one that binds comes first. Outside metals each face has its own zero, its vacuum level, so a change of binding energy between faces includes that of their potentials, and spectra wouldn't show it as it stands. Members can differ in their site and coverage, and their own records have the known errors."], "members": [{"member": "SiH3Cl", "note": "2p3/2 of Cl in SiH3Cl, bonded to Si, and to Ni of the surface; its own record has a doubt; its sort is unchecked against measurements", "r²SCAN": 198.09, "RPBE": 198.14, "PBEsol": 198.19}, {"member": "SiH2Cl2", "note": "2p3/2 of Cl in SiH2Cl2, bonded to Si, and to Ni of the surface; its sort is unchecked against measurements", "r²SCAN": 198.57, "RPBE": 198.59, "PBEsol": 198.61}, {"member": "SiHCl3", "note": "2p3/2 of Cl in SiHCl3, bonded to Si, and to Ni of the surface; its sort is unchecked against measurements", "r²SCAN": 198.54, "RPBE": 198.55, "PBEsol": 198.58}, {"member": "SiCl4", "note": "2p3/2 of Cl in SiCl4, bonded to Si, and to Ni of the surface; its sort is unchecked against measurements", "r²SCAN": 198.44, "RPBE": 198.46, "PBEsol": 198.5}], "agreement": {"margin": 0.1, "all methods": {"on_each_member's_sign": {"agree": 4, "disagree": 0}, "on_each_pair's_order": {"agree": 4, "disagree": 0, "too_close_to_tell": 2}}, "RPBE against r²SCAN": {"on_each_member's_sign": {"agree": 4, "disagree": 0}, "on_each_pair's_order": {"agree": 4, "disagree": 0, "too_close_to_tell": 2}, "mean_difference": 0.025, "mean_absolute_difference_as_percent_of_the_mean_size": 0.0, "mean_absolute_difference_in_changes_between_members_as_percent_of_their_mean_size": 7.8}, "PBEsol against r²SCAN": {"on_each_member's_sign": {"agree": 4, "disagree": 0}, "on_each_pair's_order": {"agree": 4, "disagree": 0, "too_close_to_tell": 2}, "mean_difference": 0.06, "mean_absolute_difference_as_percent_of_the_mean_size": 0.0, "mean_absolute_difference_in_changes_between_members_as_percent_of_their_mean_size": 13.0}}}]}